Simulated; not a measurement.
{"formula": "MnW2Cl10", "space_group": "C2/c", "property": "magnetic ground state among collinear orders", "method": {"name": "r²SCAN+U+rVV10 (U = 1.7 eV on Mn and 3 eV on W)", "program": "dft", "known_error": "On oxides and halides with a U in our tests, it told rightly whether a magnet has a net moment or is an antiferromagnet in 158 of 184, missed measured ordered moments by 0.3 μB on average, and gave an order to 10 of 11 that really have none. Its competing phases and elements may have used any of our builds. Put on one zero, their energies agreed within 0.13 meV per atom in nine of ten, but about one magnetic run in fifty ended in another state."}, "notes": ["The moments are spins alone, and a site's is that within a sphere whose radius is about 0.4 of its atom's shortest bond. That holds only a third to three quarters of a 4d or 5d ion's spin.", "A label such as W1 counts that element's sites, in the structure's order.", "The values with spin–orbit coupling rest on a further run, with no atom moved and the spins started along c. All the others leave it out.", "The magnetic orders were compared without spin–orbit coupling, which is strong on W, and can change which is lowest."], "caution": "Some of these results are doubtful; see the notes after them.", "values": {"magnetic_order": "antiferromagnetic", "kind_of_order_is_decided_in_this_method": true, "net_moment_μB_per_formula_unit": 0.0, "site_moments_μB": {"Mn": [4.41, -4.41], "W1": [0.63, -0.63], "W2": [1.85, -1.85], "Cl5": [0.04, -0.04]}, "with_spin_orbit": {"sizes_of_spin_moments_μB": {"Mn": 4.41, "W": {"from": 0.62, "to": 1.82}}}, "without_it_on_the_same_k_points": {"sizes_of_spin_moments_μB": {"Mn": 4.41, "W": {"from": 0.63, "to": 1.85}}}, "list_of_orders": [{"order": "the ground state's order (spins opposed in all of the Mn–W2 pairs at 3.55 Å and none of the Mn–Mn pairs at 6.07 Å)", "energy_meV_per_magnetic_atom": -7.5}, {"order": "spins opposed in all of the Mn–W2 pairs at 3.55 Å and half of the Mn–Mn pairs at 6.07 Å", "energy_meV_per_magnetic_atom": -7.4}, {"order": "spins opposed in all of the Mn–W2 pairs at 3.55 Å and all of the Mn–Mn pairs at 6.07 Å", "energy_meV_per_magnetic_atom": -7.1}, {"order": "parallel spins on Mn and W2 with W1 opposed", "energy_meV_per_magnetic_atom": 0}]}, "structure": {"cell": {"a": 6.219, "b": 17.864, "c": 11.83, "beta": 101.56}, "sites": [["Mn", "4e", 0, 0.0391, 0.25], ["W", "4e", 0, 0.2492, 0.25], ["W", "4e", 0, 0.4494, 0.25], ["Cl", "8f", 0.1089, 0.1569, 0.1324], ["Cl", "8f", 0.1149, 0.3462, 0.1294], ["Cl", "8f", 0.1244, 0.4545, 0.6318], ["Cl", "8f", 0.1358, 0.0508, 0.6236], ["Cl", "8f", 0.1596, 0.2458, 0.6373]], "relaxed_in": "r²SCAN+U+rVV10 (U = 1.7 eV on Mn and 3 eV on W)", "starting_structure": "a guess, made by putting other elements into another crystal's structure, and relaxing or resizing it with learned potentials"}, "ground_state": {"method": "r²SCAN+U+rVV10", "program": "dft", "energy_above_hull_meV_per_atom": 15}, "notes_on_the_results": {"notes": ["By their coarse meshes of k-points, the list's energies can be several meV off.", "The crystal's relaxation moved far from the starting structure.", "Spins are opposed in all of the Mn–W2 pairs at 3.50 Å and in all of the W1–W2 pairs at 3.58 Å.", "This is the lowest state found from 53 collinear starts. The list's distances and energies, per Mn or W atom, are from rougher runs with fewer k-points, on the structure relaxed from parallel spins. With the two compared states relaxed and with the full k-points, this state lies 10.2 meV per Mn or W atom below the state whose large Mn and W spins are parallel. The list leaves out further states, from −4.9 up.", "The electrons with a U may settle in several states, and this is the lowest that a search found in this cell.", "A U works against bonds between atoms of Mo or W, and favours moments in their place. In our tests the U stretched the Mo–Mo pairs of four halides 0.6 to 0.7 Å beyond their measured lengths, which r²SCAN alone missed by 0.2 to 0.3. It stretched two other crystals' by 0.2, and left several as they were. In this crystal, atoms of Mo or W have moments, and their polyhedra share edges or faces. Not all such neighbours really bond. But if these do, their moments, their couplings and the gap may be false, and a form with shorter bonds may be more stable.", "The gap in r²SCAN+U+rVV10 may be too narrow, but a U on Mo or W can also open a gap in a crystal that is really a metal."]}}